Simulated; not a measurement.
{"formula": "Ti4PtZn3", "space_group": "Pmma", "property": "orbital make-up of the electronic states", "method": {"name": "r²SCAN, with Löwdin's projections of the states", "program": "our DFT code", "known_error": "In our tests on 61 crystals, our DFT code and VASP agreed within 0.05 eV on a centre and 1 point on a share nine times in ten, but another choice of orbitals often changes a share by 10 to 60% of itself, and typically moves a centre by 0.1 eV, or by 0.3 for an early metal's d and 0.7 for a metal's p."}, "notes": ["Our DFT code projects the states on free atoms' orbitals, made orthogonal by Löwdin's method, and our own script averages over energy, so counts and shares are approximate.", "A shell's centre is the mean energy of the middle 80% of its filled states, over all its element's atoms, and its marks are the means around their 10% and 90% points. Its count includes its share of the bonds, so a formally empty shell has one too.", "In our tests against measurement (in arXiv:1505.05245 and arXiv:2007.11150), r²SCAN put the d states of Zn and Cd 1.6 to 3.2 eV too high.", "Energies are from the Fermi level, and states are counted down to −12 eV, or −17 for Ti 3d and Zn 3d. A shell may have gaps between its marks, so its centre is a mean and needn't be a level. Weight in a distant band can pull a mark far out, and the centre too.", "Densities of states are of both spins, and are converged to about 5%, except beside narrow peaks and in dips. Those at the Fermi level are averaged over about 0.1 eV, so beside a steep edge they take in its tail.", "The rest of the states lies in shells that aren't named, such as most elements' outer s, or in no orbital, as between the atoms. Most metals' empty p shells aren't projected on, so their neighbours' counts and shares take in part of that weight.", "These states are calculated without spin–orbit coupling, which would split Pt 5d.", "The remaining notes are on the crystal's structure and ground state.", "r²SCAN can give a metal moments that are too large, or that the real one lacks, and can choose the wrong order."], "values": {"filled_shells": {"Ti 3d": {"electrons_per_atom": 3.1, "centre_eV": -1.66, "lower_mark_eV": -4.7, "upper_mark_eV": -0.3}, "Pt 5d": {"electrons_per_atom": 8.9, "centre_eV": -4.07, "lower_mark_eV": -5.1, "upper_mark_eV": -2.5}, "Zn 3d": {"electrons_per_atom": 9.9, "centre_eV": -7.37, "lower_mark_eV": -7.6, "upper_mark_eV": -7.1}}, "states_at_the_fermi_level_per_eV_per_atom": 0.61, "mean_states_per_eV_per_atom_in_ranges_from_the_fermi_level": {"−1.5 to 0 eV": 0.81, "−0.3 to 0 eV": 0.56, "0 to 0.3 eV": 0.66, "0 to 1.5 eV": 0.85}, "shares_at_the_fermi_level_percent": {"Ti 3d": 75, "Pt 5d": 6, "Zn 3d": 1, "the rest": 18}, "states_at_the_fermi_level_per_eV_per_atom_of_its_element": {"Ti 3d": 0.91, "Pt 5d": 0.31, "Zn 3d": 0.017}}, "structure": {"cell": {"a": 9.012, "b": 5.734, "c": 4.763}, "sites": [["Ti", "4g", 0, 0.2506, 0], ["Ti", "4k", 0.25, 0.2515, 0.3514], ["Pt", "2c", 0, 0, 0.5], ["Zn", "2d", 0, 0.5, 0.5], ["Zn", "2e", 0.25, 0, 0.8389], ["Zn", "2f", 0.25, 0.5, 0.8482]], "relaxed_in": "r²SCAN", "starting_structure": "a calculated one from the Alexandria database"}, "ground_state": {"method": "r²SCAN", "program": "our DFT code", "energy_above_hull_meV_per_atom": 55, "magnetic_order": "antiferromagnetic"}, "notes_on_the_results": {"notes": ["Within 1.5 eV of the Fermi level the density of states, per eV and atom and averaged over about 0.1 eV, is highest (1.08) at the upper end of that range. Within 1.5 eV of the Fermi level it is lowest (0.55) at −0.20 eV."]}, "run_times": {"this_property": ["Our DFT code, r²SCAN single point with density of states (32 atoms, 96 k-points, 672-point k-mesh for the density of states, spin-polarised): 6.3 min on 16 vCPUs (AMD EPYC)."]}}